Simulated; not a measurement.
{"formula": "CsTmMo2O8", "space_group": "P-3m1", "property": "refractive index and optical absorption", "method": {"name": "r²SCAN by independent particles, moved to HSE06's gap, without excitons, local fields, phonons or spin–orbit coupling", "program": "our DFT code", "known_error": "We have no test with 4f electrons held in the core, and in our tests on 54 other crystals with direct gaps over 1.2 eV, it missed the refractive index measured below the gap by 3% on average."}, "notes": ["The 4f electrons of Tm are held in the core, so every transition from or to them is missing, and the real crystal can absorb light below these onsets.", "The onsets share the error of HSE06's gap. In our tests on 35 oxides of early transition metals to which it gave over 4 eV, HSE06's gap was always wider than the measured one, mostly an edge of absorption, by 1.0 eV on average.", "The remaining notes are on the crystal's structure and ground state.", "Tm is calculated as trivalent, with its 4f electrons held in the core, so their moment and levels are left out. Its PAW file is pslibrary's, regenerated with an added f projector that was set by agreement with VASP.", "Tm's empty 4f level may really lie below the conduction band, and narrow the gap.", "The gap in r²SCAN is usually too narrow, unless a real 4f level lies inside it."], "values": {"refractive_index_at_long_wavelengths": 1.77, "electronic_permittivity": 3.12, "refractive_index_at_589_nm": 1.8, "refractive_index_at_589_nm_by_polarisation": {"across c": 1.79, "along c": 1.82}, "birefringence_at_long_wavelengths": 0.033, "birefringence_at_589_nm": 0.035, "abbe_number": 32, "onset_of_direct_absorption_at_1_per_μm_eV": 5.67, "onset_above_band_gap_eV": 0.11, "onset_of_direct_absorption_at_10_per_μm_eV": 5.81, "direct_absorption_at_589_nm_per_μm": 0, "efficiency_of_an_ideal_solar_cell_0.5_μm_thick_by_direct_absorption_percent": 0.0}, "structure": {"cell": {"a": 5.96, "c": 8.162}, "sites": [["Cs", "1a", 0, 0, 0], ["Tm", "1b", 0, 0, 0.5], ["Mo", "2d", "1/3", "2/3", 0.2682], ["O", "2d", "1/3", "2/3", 0.0572], ["O", "6i", 0.1698, 0.8302, 0.3375]], "relaxed_in": "r²SCAN", "starting_structure": "a calculated one from the Open Quantum Materials Database"}, "ground_state": {"method": "r²SCAN", "program": "our DFT code", "energy_above_hull_meV_per_atom": 14, "magnetic_order_without_4f_moments": "none"}, "notes_on_the_results": {"notes": ["Every transition is moved up by 1.05 eV, which makes the least direct gap 5.56 eV, as in HSE06. That is also its band gap.", "The transition across r²SCAN's least direct gap, at Γ, is forbidden or nearly so: its Kane energy 2|p|²/m is under 0.01 eV. The first transition at that point whose mean Kane energy is 1 eV or more lies 0.14 eV higher.", "The polarisations' onsets lie close together: their spread, from where one reaches 1 per μm to where all do, is 0.01 eV.", "Up to 13 eV, the mean ε₂, smoothed by 0.1 eV, has peaks of 6.0 at 6.3 eV, 3.6 at 8.2 eV, 3.5 at 8.8 eV and 3.7 at 11.0 eV.", "The remaining notes are on the crystal's structure and ground state.", "The crystal lies 14 meV per atom above another structure of this formula, one from the Materials Project in space group P2/c."]}, "run_times": {"this_property": ["Our DFT code, HSE06 single point with band energies (12 atoms, 36 k-points, bands at 4 k-points): 33 s on 16 vCPUs (AMD EPYC).", "Our DFT code, r²SCAN single point with independent-particle optics (12 atoms, 100 k-points, 112 bands, k·p interpolation between the k-points): 60 s on 4 vCPUs (Intel Xeon).", "Our DFT code, r²SCAN single point with independent-particle optics (12 atoms, 100 k-points, 1 k-point for the optics, 44 empty bands): 23 s on 4 vCPUs (Intel Xeon).", "Together these used 14 vCPU-minutes."]}}